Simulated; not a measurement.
{"formula": "K2Ca2NpO6", "space_group": "C2/m", "property": "refractive index and optical absorption", "method": {"name": "r²SCAN by independent particles, moved to HSE06's gap, without excitons, local fields, phonons or spin–orbit coupling", "program": "dft", "known_error": "We have no test on magnets, and in our tests on 54 other crystals with direct gaps over 1.2 eV, it missed the refractive index measured below the gap by 3% on average."}, "notes": ["In a magnet one shift for all transitions is crude, and those within an ion's own shell, which colour many such crystals, are missing. With Np, spin–orbit coupling could lower the edge by anything from almost nothing to about 1.2 eV, and no value from this spectrum is corrected for that. If p, d or f levels of Np form a band edge, spin–orbit coupling mixes them, which can brighten a weak or forbidden transition, though not one that parity forbids, and can shrink the spread between polarisations. r²SCAN misplaces the f levels of Np, so the transitions from or to them are unreliable.", "Spin–orbit coupling, which is left out, splits a partly filled f shell, and may change the gap and this spectrum markedly.", "The onsets share the error of HSE06's gap. We have no test on such magnets, and in our tests on four magnetic dioxides of actinides HSE06 missed the measured gap by 0.3 eV on average.", "The remaining notes are on the crystal's structure and ground state.", "A partly filled 5f shell has several states in r²SCAN, and a calculation can end in one that is up to 0.1 eV per atom above the lowest, with another gap and another ranking of the magnetic orders.", "The ground state's moments on neptunium are the spins alone, without the orbital moments that spin–orbit coupling brings. The real moments on neptunium, and their order, may be quite different, or they may vanish.", "r²SCAN puts the filled 5f levels of neptunium too high and the empty ones too low, so the real gap may be much wider than r²SCAN's, as it was by 1.5 to 2 eV in our tests of three dioxides.", "With spin–orbit coupling a gap in r²SCAN is usually too narrow, so it needn't be nearer the real one than the gap without.", "r²SCAN can choose the wrong magnetic order, or give one to a crystal that really has none."], "caution": "Some of these results are doubtful; see the notes after them.", "structure": {"cell": {"a": 5.995, "b": 10.15, "c": 6.559, "beta": 108.5}, "sites": [["K", "4g", 0, 0.1747, 0], ["Ca", "4h", 0, 0.3362, 0.5], ["Np", "2c", 0, 0, 0.5], ["O", "4i", 0.2282, 0, 0.3213], ["O", "8j", 0.2061, 0.1524, 0.6773]], "relaxed_in": "r²SCAN", "starting_structure": "a calculated one from the Alexandria database"}, "values": {"refractive_index_at_long_wavelengths": 1.77, "electronic_permittivity": 3.12, "refractive_index_at_589_nm": 1.8, "refractive_index_at_589_nm_by_polarisation": {"perpendicular to the ab plane": 1.73, "along a": 1.82, "along b": 1.84}, "birefringence_at_long_wavelengths": 0.095, "birefringence_at_589_nm": 0.103, "abbe_number": 37, "onset_of_direct_absorption_at_1_per_μm_eV": 5.37, "onset_above_band_gap_eV": 1.03, "onset_of_direct_absorption_at_10_per_μm_eV": 5.46, "direct_absorption_at_589_nm_per_μm": 0, "efficiency_of_an_ideal_solar_cell_0.5_μm_thick_by_direct_absorption_percent": 0.0}, "ground_state": {"method": "r²SCAN", "program": "dft", "energy_above_hull_meV_per_atom": 20, "magnetic_order": "ferromagnetic", "kind_of_order_is_decided_in_this_method": false}, "notes_on_the_results": {"notes": ["Every transition is moved up by 2.09 eV, which makes the least direct gap 4.34 eV, as in HSE06. That is also its band gap, to within 0.02 eV.", "The transition across r²SCAN's least direct gap, at Γ, is forbidden or nearly so: its Kane energy 2|p|²/m is under 0.01 eV. No transition at that point up to 3.0 eV higher has a mean Kane energy of 1 eV.", "Direct absorption that is under 1 per μm, but can still matter in a thick piece, begins at the least direct gap of 4.34 eV.", "Some polarisation reaches 1 per μm at 4.86 eV, but from 5.03 to 5.35 eV none does, and only at 5.42 eV do they all. The first polarisation lies along b and the last at 18° from c, 90° apart. In between, the strongest absorption falls back to 0.08 per μm, at 5.10 eV.", "Up to 11 eV, the mean ε₂, smoothed by 0.1 eV, has peaks of 2.9 at 6.1 eV, 3.1 at 7.4 eV and 4.3 at 8.4 eV.", "A weaker band lies below the main absorption, and the onset at 1 per μm may be either's.", "The remaining notes are on the crystal's structure and ground state.", "The magnetic order is undecided, since the lowest states are too close to rank with confidence."]}, "run_times": {"this_property": ["HSE06 single point with band energies, 2 runs (11 atoms, 36 k-points, bands at 4 k-points, spin-polarised): 1.7 to 3.5 min each on 16 vCPUs.", "PBEsol+U single point, 2 runs (11 atoms, 18 k-points, spin-polarised): 11 to 14 s each on 4 vCPUs (Intel Xeon).", "PBEsol+U search for the lowest filling of the orbitals (11 atoms, 18 k-points, spin-polarised, light settings): 68 s on 4 vCPUs (Intel Xeon).", "r²SCAN single point with independent-particle optics, 2 runs (11 atoms, 240 k-points, spin-polarised): 39 s (1 k-point for the optics, 40 empty bands) and 4.8 min (61 empty bands, k·p interpolation between the k-points) on 16 vCPUs (Intel Xeon).", "Together these used 2.9 vCPU-hours."]}}